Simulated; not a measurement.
{"formula": "CaPd2Ga3", "space_group": "P6/mmm", "property": "plasma frequency and Fermi velocity", "method": {"name": "r²SCAN", "program": "The DFT code and BoltzTraP2 26.3.1", "known_error": "In our tests on 28 metals, its plasma frequencies missed the measured ones by 13% in the median and were mostly too high, most of all in the magnets Fe and FeSn, at 1.7 and 2.6 times the measured."}, "notes": ["BoltzTraP2 interpolated the bands from 396 irreducible k-points. The sums over the Fermi surface are at 300 K, without spin–orbit coupling. The plasma frequency is Drude's, unscreened. All electrons are taken to have one mean free path λ, which isn't calculated. Correlations that make electrons heavier are left out."], "caution": "The crystal's structure or ground state is in some doubt; see the notes after the results.", "structure": {"cell": {"a": 5.395, "c": 4.212}, "sites": [["Ca", "1a", 0, 0, 0], ["Pd", "2c", "1/3", "2/3", 0], ["Ga", "3g", 0.5, 0, 0.5]], "relaxed_in": "r²SCAN", "starting_structure": "a calculated one from the Alexandria database"}, "values": {"plasma_frequency_eV": 5.74, "rms_fermi_velocity_1e5_m_per_s": 6.92, "resistivity_times_mean_free_path_1e-16_ohm_m2": 11.5, "lowest_plasma_frequency_eV": 5.67, "highest_plasma_frequency_eV": 5.86, "resistivity_times_mean_free_path_along_best_axis_1e-16_ohm_m2": 11.2, "resistivity_times_mean_free_path_along_worst_axis_1e-16_ohm_m2": 11.6}, "ground_state": {"method": "r²SCAN", "program": "dft", "energy_above_hull_meV_per_atom": 32, "magnetic_order": "none"}, "notes_on_the_results": {"notes": ["The plasma frequency is 5.67 eV in the ab plane and 5.86 along c, with a root mean square of 5.74. On their own k-mesh, these sums have 0.47 states per eV and atom at the Fermi level.", "The resistivity times λ is 11.6 × 10⁻¹⁶ Ω m² in the ab plane and 11.2 along c, with a harmonic mean of 11.5.", "The remaining notes are on the crystal's structure and ground state.", "Another structure of this formula, one built by analogy with a form of CaPd₂Al₃, in space group P6/mmm too but with its atoms arranged differently, lies 15 meV per atom below the crystal."]}, "run_times": {"this_property": ["r²SCAN single point with band energies, 4 runs (6 atoms, 640 k-points): from 11 s (bands at 72 k-points) to 27 s (bands at 320 k-points) on 4 vCPUs (Intel Xeon), summing to 73 s.", "r²SCAN single point with band energies (6 atoms, 640 k-points, bands at 396 k-points): 8 s on 16 vCPUs (AMD EPYC).", "BoltzTraP2, band interpolation and Boltzmann transport, 3 runs (6 atoms, 4 bands): from 9 s (72 irreducible k-points) to 11 s (396 irreducible k-points) on 4 vCPUs (AMD EPYC), summing to 29 s.", "Together these used 8.9 vCPU-minutes."]}}